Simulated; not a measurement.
{"formula": "Cs2MnP4O12", "space_group": "P2_1/c", "property": "relaxed structure and formation energy", "method": {"name": "r²SCAN+U (U = 1.7 eV on Mn)", "program": "dft", "known_error": "On oxides and halides with a U in our tests, it missed measured formation enthalpies by 0.03 eV per atom and volumes by 1% on average. Its competing phases and elements may have used any of our builds. Put on one zero, their energies agreed within 0.13 meV per atom in nine of ten, but about one magnetic run in fifty ended in another state."}, "notes": ["A learned potential took the relaxation's first steps, and DFT finished it. No distortion of lower symmetry was looked for, except any that an order of spins or orbitals brings, so the crystal may be unstable against one.", "The hull is built from a list of measured and predicted phases of these elements, in the same method. Most of those were relaxed by a learned potential and then loosely by DFT, which in a few left the potential's cell as it was.", "The energies of the metals with a U, and of O₂, F₂ and Cl₂, each have a shift that is fitted to measured formation enthalpies.", "A label such as Cs1 counts that element's sites, in the structure's order.", "The formation energy is relative to bcc Cs, Mn's fitted energy, black P (measured enthalpies usually start from red P or else from white P, which lies higher) and O₂'s fitted energy.", "Our list of phases has no other structure of this formula, so none was compared.", "In our tests on oxides of divalent Mn or Ni, the gap in r²SCAN with a U was mostly too narrow, by up to 1.8 eV.", "r²SCAN+U can choose the wrong magnetic order, or give one to a crystal that really has none."], "values": {"formation_energy_eV_per_atom": -2.5, "energy_above_hull_meV_per_atom": 0, "band_gap_eV": 4.71, "gap_is_direct": true, "least_direct_gap_eV": 4.71, "density_g_per_cm3": 3.51, "volume_Å3_per_atom": 15.85, "magnetic_order": "antiferromagnetic", "kind_of_order_is_decided_in_this_method": true, "net_moment_μB_per_formula_unit": 0.0, "dimensions_of_bonding": 3, "is_polar": false, "nearest_neighbours_Å": {"P–O": 1.48, "Mn–O": 2.18, "Cs–O": 2.95}, "neighbours": {"Cs1": "10 O at 2.95 to 3.46 Å [1 more O at 4.04 Å]", "Cs2": "11 O at 3.00 to 3.65 Å [4 more O at 4.17 to 4.27 Å]", "Mn": "6 O (1 at 2.18, 1 at 2.19 and 4 at 2.20 Å) [MnO₆ octahedron, angles 85 to 99°]", "P1, P2, P3 and P4": "4 O at 1.48 to 1.62 Å", "O1, O3 and O10": "1 P at 1.49 to 1.50 Å, 1 Mn at 2.18 to 2.20 Å (P–O–Mn 137 to 150°) and 2 Cs at 3.11 to 3.43 Å", "O2, O9 and O11": "1 P at 1.49 to 1.50 Å, 1 Mn at 2.20 Å (P–O–Mn 132 to 147°) and 1 Cs at 3.20 to 3.35 Å", "O4 and O8": "1 P at 1.48 Å and 3 Cs (2 at 2.95 to 3.09 and 1 at 3.52 to 3.56 Å)", "O5 and O6": "2 P at 1.60 to 1.61 Å (134 to 141° apart)", "O7": "2 P at 1.60 and 1.61 Å (136° apart) and 1 Cs at 3.22 Å", "O12": "2 P at 1.60 and 1.62 Å (140° apart) and 2 Cs at 3.13 and 3.46 Å"}, "shortest_distances_of_other_pairs_Å": {"Cs–P": 3.8}, "lowest_mixture_of_other_formulas": [{"formula": "CsMnP3O9", "space_group": "R3", "share_of_atoms": 0.737, "formation_energy_eV_per_atom": -2.477, "structure_is_by_analogy": true}, {"formula": "CsPO3", "space_group": "P2_1/c", "share_of_atoms": 0.263, "formation_energy_eV_per_atom": -2.541, "structure_is_from": "the Materials Project"}], "energy_above_that_mixture_meV_per_atom": -6}, "measured": ["Measured at an unlisted temperature: a = 7.976 Å, b = 13.249 Å, c = 12.599 Å and β = 116.30° (Klinkert and Jansen, Zeitschrift für anorganische und allgemeine Chemie 570, 102, 1989; COD 1540284). The relaxed volume is 0.9% larger. In the measured cell, the relaxed fractional coordinates put every atom within 0.04 Å of its measured place.", "Measured: volume 15.71 Å³/atom (diffraction)."], "structure": {"cell": {"a": 7.996, "b": 13.307, "c": 12.618, "beta": 116.21}, "sites": [["Cs", "4e", 0.0606, 0.1216, 0.1353], ["Cs", "4e", 0.429, 0.1254, 0.8431], ["Mn", "4e", 0.2465, 0.1448, 0.4865], ["P", "4e", 0.0831, 0.5922, 0.9132], ["P", "4e", 0.1088, 0.6876, 0.7034], ["P", "4e", 0.4273, 0.6738, 0.331], ["P", "4e", 0.4466, 0.574, 0.1215], ["O", "4e", 0.0596, 0.2461, 0.3466], ["O", "4e", 0.0867, 0.0155, 0.3828], ["O", "4e", 0.0931, 0.1366, 0.5938], ["O", "4e", 0.1149, 0.5977, 0.6364], ["O", "4e", 0.1536, 0.6619, 0.8378], ["O", "4e", 0.2413, 0.6171, 0.0427], ["O", "4e", 0.2932, 0.7482, 0.229], ["O", "4e", 0.3339, 0.6231, 0.3946], ["O", "4e", 0.392, 0.2274, 0.1004], ["O", "4e", 0.4147, 0.1429, 0.3899], ["O", "4e", 0.4525, 0.0362, 0.6046], ["O", "4e", 0.4623, 0.5885, 0.2519]], "relaxed_in": "r²SCAN+U (U = 1.7 eV on Mn)", "before_relaxation": {"source": "a measured one from the Crystallography Open Database", "space_group": "P2_1/c", "cell": {"a": 7.976, "b": 13.249, "c": 12.599, "beta": 116.3}, "sites": [["Cs", "4e", 0.0598, 0.1211, 0.1355], ["Cs", "4e", 0.4297, 0.1247, 0.8437], ["Mn", "4e", 0.2468, 0.1454, 0.487], ["P", "4e", 0.0824, 0.5923, 0.9124], ["P", "4e", 0.1075, 0.6867, 0.7019], ["P", "4e", 0.425, 0.6737, 0.3298], ["P", "4e", 0.4465, 0.5746, 0.121], ["O", "4e", 0.0616, 0.2483, 0.3486], ["O", "4e", 0.0851, 0.0159, 0.3833], ["O", "4e", 0.0926, 0.1377, 0.594], ["O", "4e", 0.1163, 0.5977, 0.6352], ["O", "4e", 0.1504, 0.6603, 0.8355], ["O", "4e", 0.2434, 0.6185, 0.0412], ["O", "4e", 0.2902, 0.7475, 0.2283], ["O", "4e", 0.335, 0.6222, 0.3947], ["O", "4e", 0.3948, 0.2277, 0.1016], ["O", "4e", 0.4127, 0.1428, 0.3885], ["O", "4e", 0.4522, 0.0358, 0.6046], ["O", "4e", 0.46, 0.5888, 0.2505]]}}, "notes_on_the_results": {"notes": ["Through its 6 O, Mn shares corners with 6 P. Through their 4 O, P1 and P4 each share corners with 2 Mn and 2 P (P–O–P 134 to 141°). Through their 4 O, P2 and P3 each share corners with 1 Mn and 2 P (P–O–P 136 to 141°). That count leaves out Cs.", "The relaxed crystal is itself among the listed phases, one from the Materials Project, and the Materials Project or the COD lists a sample in its space group.", "Occupations of the d shells' natural orbitals, out of 1 for each spin, with U = 1.7 eV on Mn: Mn, majority 1.00 × 3, 0.99 × 2 and minority 0.07 × 2, 0.02 × 3.", "The band gap is direct, at Γ."]}, "run_times": {"relaxation_and_ground_state": ["The learned potential PET-OMat, first guess at the structure, which DFT may not use (76 atoms): 16 s on 4 vCPUs (Intel Xeon).", "r²SCAN+U single point, 19 runs (spin-polarised): from 20 s (76 atoms, 12 k-points, light settings) to 2.5 min (152 atoms, 4 k-points, light settings) on 16 vCPUs, summing to 16 min.", "r²SCAN+U relaxation (76 atoms, 12 k-points, spin-polarised, 8 steps): 84 s on 16 vCPUs (AMD EPYC).", "r²SCAN+U single point with band energies, 2 runs (76 atoms, 45 k-points, spin-polarised): 1.7 min (bands at 5 k-points) and 4.3 min (bands at 36 k-points) on 16 vCPUs (AMD EPYC).", "Together these used 6.4 vCPU-hours."]}}